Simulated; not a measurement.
{"formula": "SrCa2O3", "space_group": "P-3m1", "property": "lattice thermal conductivity", "of": {"temperature_K": 300}, "method": {"name": "the phonons' Boltzmann equation with three-phonon, four-phonon and isotope scattering, and wave-like tunnelling between branches, on forces from r²SCAN", "program": "The DFT code, phono3py 4.13 and FourPhonon 1.3, with our own scripts for the force constants", "known_error": "In our test of r²SCAN near 300 K on 44 crystals that are bonded in three dimensions, it lay typically 13% above single crystals' measured values and 50% above polycrystals', and one in ten was off by a factor of 2."}, "notes": ["Sr and Ca are ordered here on sites with like surroundings, over which a real sample may mix them at random. The conductivity is the ordered model's. Scattering by disorder is left out, so the disordered alloy's may be several times lower, above all where it mixes unlike masses.", "The conductivity is a mean over directions, for the perfect lattice as it is at 0 K, whether or not that survives to this temperature.", "The force constants were fitted to the forces in 124 randomly displaced supercells, with Born charges found by perturbation theory with r²SCAN.", "The strongest bonds set the cubic forces' share, which says little of a loosely held atom.", "The carriers' medians are weighted by the heat that each mode carries, and that of the free path needn't be the product of the other two. These medians follow whichever modes still carry the heat, so more scattering can raise them.", "Branches are counted from the lowest at each wavevector.", "The phonons' mesh has 2,023 wavevectors, and a listed mode's share of the heat is that of all its equivalent wavevectors together. The modes nearest Γ also stand for the longer waves that the mesh misses, so their shares, and those of the lowest frequencies, depend on the mesh.", "Tunnelling between branches is in the conductivity, and is left out of the shares of the heat and of the medians.", "The grains' walls are taken to scatter every phonon. The values by axis within one grain have the bulk crystal's tunnelling.", "An element's sites are numbered in the order in which the structure lists them.", "Wavevectors q are in the reciprocal axes of the conventional cell.", "The remaining notes are on the crystal's structure and ground state.", "The gap in r²SCAN is typically 20 to 30% too narrow, by our tests."], "structure": {"cell": {"a": 3.474, "c": 8.536}, "sites": [["Sr", "1a", 0, 0, 0], ["Ca", "2d", "1/3", "2/3", 0.3401], ["O", "1b", 0, 0, 0.5], ["O", "2d", "1/3", "2/3", 0.8198]], "relaxed_in": "r²SCAN", "starting_structure": "a calculated one from the Open Quantum Materials Database"}, "values": {"conductivity_W_per_m_K": 9.1, "conductivity_by_axis_W_per_m_K": {"a": 9.5, "b": 9.5, "c": 8.2}, "isotopically_pure_conductivity_W_per_m_K": 9.2, "conductivity_in_100_nm_grains_W_per_m_K": 6.0, "conductivity_by_axis_within_one_100_nm_grain_W_per_m_K": {"a": 6.8, "b": 6.8, "c": 4.5}, "frequency_below_which_heat_is_carried_in_100_nm_grains_cm-1": {"50%": 131, "90%": 293}, "percent_of_heat_by_the_lowest_three_branches_in_100_nm_grains": 56, "lattice_thermal_diffusivity_mm2_per_s": 3.8, "isochoric_heat_capacity_MJ_per_m3_K": 2.4, "heat_carriers": {"median_free_path_nm": 32, "median_speed_km_per_s": 3.7, "median_lifetime_ps": 7.6, "percent_of_heat_capacity_that_carries_half_the_heat": 1.2}, "frequency_below_which_heat_is_carried_cm-1": {"50%": 86, "90%": 237}, "percent_of_heat_by_frequency_cm-1": {"0 to 50": 25, "50 to 100": 31, "100 to 150": 15, "150 to 200": 11, "200 to 250": 10, "250 to 300": 2, "300 to 350": 3, "over 350": 4}, "percent_of_heat_by_branch": {"1": 23, "2": 24, "3": 23, "4": 5, "5": 4, "6": 4, "7 to 18": 17}, "modes_that_carry_the_most_heat": [{"branch": 1, "at": "q = (1/17, 0, 1/7)", "equivalent_wavevectors": 6, "frequency_cm-1": 35, "speed_km_per_s": 3.9, "lifetime_ps": 140, "percent_of_heat": 5.2}, {"branch": 2, "at": "q = (1/17, 0, 1/7)", "equivalent_wavevectors": 6, "frequency_cm-1": 35, "speed_km_per_s": 4.0, "lifetime_ps": 120, "percent_of_heat": 4.6}, {"branch": 3, "at": "q = (1/17, 0, 0)", "equivalent_wavevectors": 6, "frequency_cm-1": 45, "speed_km_per_s": 6.8, "lifetime_ps": 27, "percent_of_heat": 3.7}, {"branch": 3, "at": "q = (0, 0, 1/7)", "equivalent_wavevectors": 2, "frequency_cm-1": 40, "speed_km_per_s": 7.0, "lifetime_ps": 79, "percent_of_heat": 3.5}, {"branch": 3, "at": "q = (0, 1/17, 1/7)", "equivalent_wavevectors": 6, "frequency_cm-1": 60, "speed_km_per_s": 6.7, "lifetime_ps": 24, "percent_of_heat": 2.6}, {"branch": 1, "at": "q = (0, 1/17, 1/7)", "equivalent_wavevectors": 6, "frequency_cm-1": 35, "speed_km_per_s": 4.1, "lifetime_ps": 51, "percent_of_heat": 2.0}, {"branch": 1, "at": "q = (1/17, 0, 0)", "equivalent_wavevectors": 6, "frequency_cm-1": 27, "speed_km_per_s": 4.0, "lifetime_ps": 42, "percent_of_heat": 2.0}, {"branch": 2, "at": "q = (1/17, 1/17, 2/7)", "equivalent_wavevectors": 12, "frequency_cm-1": 64, "speed_km_per_s": 3.8, "lifetime_ps": 36, "percent_of_heat": 1.9}], "heat_capacity_weighted_anharmonic_linewidth_percent_of_frequency": 2.1, "cubic_forces_at_classical_thermal_displacements_percent_of_harmonic": 15, "four_phonon_percent_of_heat_carrying_phonons_scattering": 7, "tunnelling_percent_of_conductivity": 3}, "ground_state": {"method": "r²SCAN", "program": "dft", "energy_above_hull_meV_per_atom": 25, "magnetic_order": "none"}, "notes_on_the_results": {"notes": ["The conductivity would be 7% higher without four-phonon scattering, and unchanged in the relaxation-time approximation.", "Our own correction for the longest sound waves, which phono3py's mesh samples poorly, gives 11% of the conductivity.", "Tunnelling isn't calculated again for the mean values without four-phonon scattering, with one isotope of each element and in grains, but is held at 0.25 W/(m K).", "By the fitted force constants, the lowest optical mode at Γ is 120 cm⁻¹, moving the atoms mostly perpendicular to c, with 54% of its kinetic energy on Sr and 40% on Ca; and the lowest mode of the waves that double the cell, at A, is 70 cm⁻¹, moving the atoms mostly perpendicular to c, with 78% of its kinetic energy on Sr, 11% on O (11% on O2) and 10% on Ca.", "A separate calculation of its harmonic spectrum, by frozen waves, found no imaginary mode at its own wavevectors."]}, "run_times": {"this_property": ["Drawing of randomly displaced supercells: 1 s on 4 vCPUs (AMD EPYC).", "r²SCAN single point, 128 runs: from 5 s (18 atoms, 2×2×2 k-mesh) to 14 s (30 atoms, 8 k-points) on 4 vCPUs (AMD EPYC), summing to 19 min.", "r²SCAN DFPT permittivity and Born charges with their ground state (6 atoms, 144 k-points, further k-points of its own for the field's response): 25 s on 4 vCPUs (AMD EPYC 7R13).", "phono3py and FourPhonon, phonon Boltzmann transport with three-phonon scattering and randomly sampled four-phonon processes, after a fit of force constants to given forces (6 atoms, 2,023 three-phonon q-points): 1.9 min on 16 vCPUs (Intel Xeon).", "Together these used 1.8 vCPU-hours."]}}